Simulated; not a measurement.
{"formula": "RbOs2O6", "space_group": "Fd-3m", "property": "relaxed structure and ground state", "method": {"name": "r²SCAN+rVV10", "program": "dft", "spin_orbit_shift_from": {"band gap": "r²SCAN+rVV10+SOC", "formation energy": "r²SCAN+rVV10+SOC"}, "in_general": "The crystal is relaxed with density functional theory in a plane-wave PAW code, using r²SCAN+rVV10, with spin. That is r²SCAN, a meta-GGA functional, with the nonlocal rVV10 term for dispersion forces. DFT starts from a learned potential's guess (PET-MAD or PET-OMat) where that lies near the starting structure, and from the starting structure too where the guess goes far. A few collinear magnetic orders are tried wherever a moment survives, and the relaxation keeps the starting symmetry unless such an order lowers it. All this is at 0 K, for perfectly ordered crystals, without zero-point energy, spin–orbit coupling or a Hubbard U.", "caveats": ["The ground state's runs didn't search the filling of the open d or f shell, so a state of lower energy, perhaps with a gap, may have been missed."]}, "caution": "Some of these results are doubtful; see the notes after them.", "values": {"volume_Å3_per_atom": 14.23, "density_g_per_cm3": 7.29, "formation_energy_eV_per_atom": -1.36, "cohesive_energy_eV_per_atom": 5.26, "band_gap_eV": 0.0, "formation_energy_with_spin_orbit_eV_per_atom": -1.369, "band_gap_with_spin_orbit_eV": 0.0, "magnetic_order": "antiferromagnetic", "net_spin_moment_μB_per_formula_unit": 0.0, "largest_atomic_spin_moment_μB": 0.65}, "structure": {"origin_choice": 2, "cell": {"a": 10.081}, "sites": [["Rb", "8a", 0.125, 0.125, 0.125], ["Os", "16d", 0.5, 0.5, 0.5], ["O", "48f", 0.4333, 0.125, 0.125]], "relaxed_in": "r²SCAN+rVV10", "starting_structure": "a measured one from the Crystallography Open Database", "before_relaxation": {"space_group": "Fd-3m", "origin_choice": 2, "cell": {"a": 10.114}, "sites": [["Rb", "8a", 0.125, 0.125, 0.125], ["Os", "16d", 0.5, 0.5, 0.5], ["O", "48f", 0.4332, 0.125, 0.125]]}}, "measured": ["Measured at 300 K: a = 10.114 Å (Galati et al., Journal of Materials Chemistry, 2006; COD 7202515). The relaxed volume is 1.0% smaller. In the measured cell, the relaxed fractional coordinates put every atom within 0.01 Å of its measured place."], "notes_on_the_results": {"notes": ["Relaxed RbOs₂O₆: space group Fd-3m, 18 atoms in the primitive cell, 14.23 Å³ per atom, 7.29 g/cm³", "Neighbours: Rb has 18 O (6 at 3.11 and 12 at 3.61 Å). Os has 6 O at 1.90 Å [OsO₆ octahedron]. O has 2 Os at 1.90 Å (139° apart) and 3 Rb (1 at 3.11 and 2 at 3.61 Å). The shortest Os–Os distance is 3.56 Å.", "Formation energy: −1.360 eV per atom, from bcc Rb (space group Im-3m), hcp Os (space group P6_3/mmc) and O₂ molecules.", "Magnetism: antiferromagnetic, with no net moment. Spins are opposed in 2/3 of the Os–Os pairs at 3.56 Å. The spins form (210) layers 1.1 Å apart, two up and two down. The moments within atomic spheres, whose radii are about 0.4 of each atom's shortest bond and so grow with it, are Os ±0.65; O ±0.05 and 0.00 μB.", "This is the lowest state found from seven collinear starts. On the structure to which parallel spins first relaxed, rougher runs with fewer k-points give the states these energies in meV per Os, by the share of Os–Os pairs that are opposed: this order (2/3 at 3.57 Å and 1/3 at 6.18 Å), −25; 2/3 at 3.57 Å and 2/3 at 6.18 Å (0.8 μB on Os), −21; 1/3 at 3.57 Å and 2/3 at 6.18 Å, −2.6; no moments, 0. With each relaxed and with the full k-points, this state lies 54 meV per Os below the state without moments. The list leaves out further states, from +3.0 up.", "The state without moments gains 9.1 meV per Os by a distortion that changes the crystal's symmetry, to which an opposed order led, and the comparison allows for that.", "This order shifts atoms by up to 0.09 Å, which is averaged out in the structure above.", "Band gap (r²SCAN+rVV10): none, as the valence and conduction bands overlap, by at least 0.17 eV. The density of states at the Fermi level, averaged over about 0.1 eV, is 0.24 per eV per atom.", "Band gap in r²SCAN+rVV10, with spin–orbit coupling: none, as the valence and conduction bands overlap by at least 0.11 eV. Without it there is none, as they overlap by at least 0.17 eV. The two overlaps come from different k-points, so a change in them needn't all be the coupling's. The coupling raises the density of states at the Fermi level by 0.08 per eV per atom, to 0.32.", "Spin moments in μB with the coupling (and without it, on the same k-mesh), started from the ground state's own along c: Os 0.58 (0.64). Orbital moments aren't counted.", "In r²SCAN+rVV10 the coupling lowers the formation energy by 0.009 eV per atom, to −1.369."]}, "run_times": {"this_calculation": ["r²SCAN+rVV10 single point, 7 runs: from 23 s (18 atoms, 4×4×4 k-mesh, light settings) to 91 s (18 atoms, 4×4×4 k-mesh, spin-polarised) on 4 vCPUs (Intel Xeon), summing to 5.0 min.", "r²SCAN+rVV10 single point, 7 runs (spin-polarised): from 5 s (18 atoms, 4×4×4 k-mesh, light settings) to 30 s (36 atoms, 245 k-points) on 16 vCPUs (AMD EPYC), summing to 89 s.", "r²SCAN+rVV10 relaxation, 8 runs: from 8 s (18 atoms, 6×6×6 k-mesh, spin-polarised, 5 steps) to 2.9 min (36 atoms, 72 k-points, 9 steps) on 16 vCPUs, summing to 7.6 min.", "r²SCAN+rVV10 single point (36 atoms, 32 k-points, spin-polarised, light settings): 4.3 min on 16 vCPUs (AMD EPYC).", "r²SCAN+rVV10 single point with band energies, 3 runs (36 atoms, 245 k-points, spin-polarised): from 36 s (bands at 15 k-points) to 2.3 min (bands at 66 k-points) on 16 vCPUs, summing to 4.5 min.", "r²SCAN+rVV10 single point with density of states (36 atoms, 32 k-points, 256-point k-mesh for the density of states, spin-polarised): 25 s on 16 vCPUs (AMD EPYC).", "r²SCAN+rVV10+SOC single point with density of states (36 atoms, 32 k-points, 256-point k-mesh for the density of states): 8.2 min on 16 vCPUs (AMD EPYC).", "r²SCAN+rVV10+SOC single point with band energies (36 atoms, 32 k-points, bands at 12 k-points): 10 min on 16 vCPUs (Intel Xeon).", "Together these used 10 vCPU-hours."]}}